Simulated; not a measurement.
{"formula": "Pb5Ge3O11", "space_group": "P3", "property": "relaxed structure and ground state", "method": {"name": "PBEsol", "program": "dft", "in_general": "The crystal is relaxed with density functional theory in a plane-wave PAW code, using PBEsol, a GGA functional, with spin. DFT starts from a learned potential's guess (PET-MAD or PET-OMat) where that lies near the starting structure, and from the starting structure too where the guess goes far. A few collinear magnetic orders are tried wherever a moment survives, and the relaxation keeps the starting symmetry unless such an order lowers it. All this is at 0 K, for perfectly ordered crystals, without zero-point energy, spin–orbit coupling, a Hubbard U or long-range dispersion forces.", "caveats": ["Spin–orbit coupling, which is left out, may narrow this gap. In our tests on 186 insulators with lead, pooled over methods from PBE and r²SCAN to hybrids and G₀W₀, it took 0.3 eV off the gap in the median, and up to 1.4."]}, "values": {"volume_Å3_per_atom": 17.06, "density_g_per_cm3": 7.33, "formation_energy_eV_per_atom": -1.449, "band_gap_eV": 2.43, "least_direct_gap_eV": 2.5, "magnetic_order": "none"}, "structure": {"cell": {"a": 10.247, "c": 10.693}, "sites": [["Pb", "1a", 0, 0, 0], ["Pb", "1a", 0, 0, 0.3281], ["Pb", "1a", 0, 0, 0.6523], ["Pb", "1b", "1/3", "2/3", 0.3251], ["Pb", "1b", "1/3", "2/3", 0.665], ["Pb", "1b", "1/3", "2/3", 0.9913], ["Pb", "3d", 0.3916, 0.0598, 0.5101], ["Pb", "3d", 0.4072, 0.0793, 0.1466], ["Pb", "3d", 0.4112, 0.3398, 0.8472], ["Ge", "3d", 0.0548, 0.7138, 0.171], ["Ge", "3d", 0.0498, 0.3254, 0.8339], ["Ge", "3d", 0.0603, 0.7045, 0.4752], ["O", "3d", 0.0217, 0.617, 0.3208], ["O", "3d", 0.0831, 0.8357, 0.8713], ["O", "3d", 0.1509, 0.5247, 0.8307], ["O", "3d", 0.1726, 0.4249, 0.1589], ["O", "3d", 0.1728, 0.1628, 0.4898], ["O", "3d", 0.1921, 0.1442, 0.1638], ["O", "3d", 0.1974, 0.4589, 0.4802], ["O", "3d", 0.2854, 0.0437, 0.693], ["O", "3d", 0.3609, 0.0988, 0.9445], ["O", "3d", 0.4333, 0.4207, 0.0607], ["O", "3d", 0.4401, 0.4271, 0.5862]], "relaxed_in": "PBEsol", "starting_structure": "a measured one from the Crystallography Open Database", "before_relaxation": {"space_group": "P3", "cell": {"a": 10.229, "c": 10.663}, "sites": [["Pb", "1a", 0, 0, 0], ["Pb", "1a", 0, 0, 0.3237], ["Pb", "1a", 0, 0, 0.6526], ["Pb", "1b", "1/3", "2/3", 0.3255], ["Pb", "1b", "1/3", "2/3", 0.6631], ["Pb", "1b", "1/3", "2/3", 0.9866], ["Pb", "3d", 0.3967, 0.0619, 0.5056], ["Pb", "3d", 0.4098, 0.0801, 0.1395], ["Pb", "3d", 0.4155, 0.3394, 0.8396], ["Ge", "3d", 0.0526, 0.715, 0.1665], ["Ge", "3d", 0.0536, 0.3258, 0.8255], ["Ge", "3d", 0.0627, 0.7098, 0.4707], ["O", "3d", 0.0218, 0.6218, 0.3171], ["O", "3d", 0.0808, 0.8297, 0.8602], ["O", "3d", 0.1507, 0.5223, 0.8276], ["O", "3d", 0.1659, 0.4175, 0.1643], ["O", "3d", 0.1685, 0.1623, 0.491], ["O", "3d", 0.1873, 0.1429, 0.1617], ["O", "3d", 0.1933, 0.4562, 0.4816], ["O", "3d", 0.2938, 0.0454, 0.6898], ["O", "3d", 0.3482, 0.0913, 0.9431], ["O", "3d", 0.425, 0.4213, 0.0585], ["O", "3d", 0.4408, 0.4292, 0.5841]]}}, "measured": ["Measured at 298 K: a = 10.229 Å and c = 10.663 Å (Baikie et al., Acta Crystallographica B, 2010; COD 2104666). The relaxed volume is 0.6% larger. In the measured cell, the relaxed fractional coordinates put every atom within 0.12 Å of its measured place."], "notes_on_the_results": {"notes": ["Relaxed Pb₅Ge₃O₁₁: space group P3, 57 atoms in the primitive cell, 17.06 Å³ per atom, 7.33 g/cm³", "Neighbours: Pb1 has 6 O (3 at 2.49 and 3 at 2.62 Å). Pb2 has 6 O (3 at 2.44 and 3 at 2.50 Å) [PbO₆ trigonal prism]. Pb3 and Pb6 have 6 O (3 at 2.42 to 2.45 and 3 at 2.76 to 2.83 Å) [3 more O at 3.24 to 3.25 Å]. Pb4 has 9 O (3 at 2.50, 3 at 2.82 and 3 at 2.97 Å). Pb5 has 6 O (3 at 2.46 and 3 at 2.72 Å) [3 more O at 3.26 Å]. Pb7 has 4 O (3 at 2.20 to 2.30 and 1 at 2.92 Å) [PbO₃ trigonal pyramid; 1 more O at 3.30 Å]. Pb8 has 4 O at 2.24 to 2.61 Å [PbO₄, all to one side, with angles of 79 to 161°]. Pb9 has 5 O at 2.23 to 2.90 Å [1 more O at 3.11 Å]. Ge1, Ge2 and Ge3 have 4 O at 1.74 to 1.83 Å [GeO₄ tetrahedron, angles 102 to 116°]. O1 has 2 Ge at 1.82 and 1.83 Å (126° apart) and 1 Pb at 2.97 Å. O2, O8 and O11 have 1 Ge at 1.75 to 1.76 Å and 2 Pb (1 at 2.20 to 2.29 and 1 at 2.62 to 2.90 Å). O3, O6 and O7 have 1 Ge at 1.75 to 1.79 Å and 3 Pb at 2.30 to 2.72 Å. O4 has 1 Ge at 1.76 Å and 3 Pb (1 at 2.26, 1 at 2.82 and 1 at 2.83 Å). O5 has 1 Ge at 1.74 Å and 3 Pb (1 at 2.44, 1 at 2.45 and 1 at 2.92 Å). O9 and O10 have 1 Ge at 1.76 to 1.78 Å and 2 Pb at 2.24 to 2.49 Å. The shortest Ge–Ge distance is 3.26 Å, Pb–Ge 3.40 Å and Pb–Pb 3.47 Å.", "Formation energy: −1.449 eV per atom, from fcc Pb (space group Fm-3m), Ge (space group Fd-3m) and O₂ molecules.", "Magnetism: no moments survive from a start with parallel spins.", "Band gap (PBEsol): 2.43 eV, indirect, from A to L. The least direct gap is 2.50 eV, at L. Spin–orbit coupling, which is left out, may narrow this gap. In our tests on 186 insulators with lead, pooled over methods from PBE and r²SCAN to hybrids and G₀W₀, it took 0.3 eV off the gap in the median, and up to 1.4."]}, "run_times": {"this_calculation": ["The learned potential PET-MAD, first guess at the structure, which DFT may not use (57 atoms): 19 s on 4 vCPUs (Intel Xeon).", "PBEsol single point, 2 runs (57 atoms): 14 s (12 k-points, spin-polarised) and 23 s (4×4×4 k-mesh) on 16 vCPUs (AMD EPYC).", "PBEsol relaxation (57 atoms, 12 k-points, 7 steps): 16 s on 16 vCPUs (AMD EPYC).", "PBEsol single point with band energies, 2 runs (57 atoms, 12 k-points): 20 s (bands at 14 k-points) and 38 s (bands at 36 k-points) on 16 vCPUs (AMD EPYC).", "Together these used 31 vCPU-minutes."]}}